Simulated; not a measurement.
{"formula": "SrVHO2", "space_group": "P4/mmm", "property": "phonon spectrum", "method": {"name": "harmonic phonons by finite displacements in r²SCAN", "program": "The DFT code for the forces and phonopy 4.13 for the interpolation, with our own scripts for the force constants and sums", "known_error": "In our tests of r²SCAN on magnetic insulators, mostly with a U, the highest optical frequency at Γ, without any longitudinal shift, was typically 1% from the measured one and at worst 35% (17 crystals), and the entropy, which lacks the spins' part, up to 22% too low (4)."}, "notes": ["The force constants are from frozen waves at 7 distinct wavevectors, on a superlattice that is at least 10 Å across.", "The LO–TO splitting is from Born charges and ε∞ found by perturbation theory with PBEsol+U, on the crystal as relaxed in PBEsol+U, with a U of 2.4 eV on V, so the longitudinal modes and the highest frequency are less sure than the rest.", "The optical frequencies at Γ are without the shift of the longitudinal modes.", "The sums over the modes are given whether or not the crystal survives to each temperature, and leave out anharmonicity, thermal expansion and the spins' part.", "An instability between the calculated wavevectors could be missed, as could a weak one to a uniform strain.", "The Debye temperature is that of a Debye spectrum with the same mean frequency, and can lie far from the usual one, which rests on the sound waves.", "The dispersion's lines are in the reciprocal axes of the conventional cell, and run from Γ up to the wave that doubles the primitive cell. A point with * is interpolated, which is least sure for the lowest branches, and can make a real mode imaginary. At ζ = 0 the longitudinal modes have their shift for that direction.", "The remaining notes are on the crystal's structure and ground state.", "r²SCAN can choose the wrong magnetic order, or give one to a crystal that really has none."], "caution": "The crystal's structure or ground state is in some doubt; see the notes after the results.", "values": {"has_imaginary_modes": false, "highest_frequency_cm-1": 1810, "optical_frequencies_at_gamma_cm-1": [166, 169, 169, 279, 279, 286, 349, 536, 536, 818, 818, 1426], "highest_longitudinal_frequency_at_gamma_cm-1": 1624, "frequencies_at_zone_boundary_cm-1": {"X": [109, 117, 175, 175, 180, 260, 290, 339, 348, 440, 506, 689, 818, 841, 1425], "Z": [109, 109, 178, 178, 208, 224, 297, 297, 304, 430, 543, 543, 732, 732, 1810], "R": [111, 125, 145, 197, 223, 234, 294, 361, 370, 432, 512, 662, 733, 768, 1787], "M": [112, 123, 123, 168, 239, 279, 279, 355, 355, 496, 503, 735, 826, 826, 1424], "A": [132, 132, 136, 157, 157, 161, 300, 373, 373, 458, 506, 719, 750, 750, 1778]}, "dispersion_cm-1": {"(ζ, 0, 0)": {"ζ = 0": [0, 0, 0, 166, 169, 184, 279, 286, 349, 390, 536, 689, 817, 826, 1426], "ζ = 1/8*": [40, 48, 73, 165, 171, 196, 285, 288, 347, 395, 532, 693, 818, 829, 1426], "ζ = 1/4*": [76, 86, 133, 165, 174, 229, 280, 311, 343, 409, 523, 696, 818, 834, 1426], "ζ = 3/8*": [101, 109, 166, 172, 175, 269, 272, 337, 340, 429, 512, 693, 818, 839, 1426], "ζ = 1/2": [109, 117, 175, 175, 180, 260, 290, 339, 348, 440, 506, 689, 818, 841, 1425]}, "(ζ, ζ, 0)": {"ζ = 0": [0, 0, 0, 166, 169, 184, 279, 286, 349, 390, 536, 689, 817, 826, 1426], "ζ = 1/8*": [51, 55, 109, 165, 184, 190, 283, 285, 345, 410, 524, 702, 818, 830, 1426], "ζ = 1/4*": [94, 97, 145, 172, 213, 246, 282, 296, 331, 452, 503, 724, 820, 833, 1425], "ζ = 3/8*": [111, 116, 132, 198, 207, 280, 305, 322, 332, 486, 498, 735, 824, 830, 1424], "ζ = 1/2": [112, 123, 123, 168, 239, 279, 279, 355, 355, 496, 503, 735, 826, 826, 1424]}, "(0, 0, ζ)": {"ζ = 0": [0, 0, 0, 169, 169, 193, 279, 279, 286, 425, 536, 536, 817, 817, 1624], "ζ = 1/8*": [60, 60, 78, 173, 173, 201, 284, 284, 290, 426, 544, 544, 806, 806, 1672], "ζ = 1/4*": [93, 93, 142, 180, 180, 217, 292, 292, 297, 427, 552, 552, 778, 778, 1757], "ζ = 3/8*": [106, 106, 181, 181, 187, 225, 296, 296, 302, 429, 548, 548, 746, 746, 1802], "ζ = 1/2": [109, 109, 178, 178, 208, 224, 297, 297, 304, 430, 543, 543, 732, 732, 1810]}}, "density_of_states": {"bin_width_cm-1": 100, "percent_of_modes": [2, 24, 20, 14, 7, 7, 4, 10, 5, 0, 0, 0, 0, 0, 1, 1, 1, 3, 0]}, "mean_frequency_cm-1": 455, "mean_frequency_by_element_cm-1": {"Sr": 135, "V": 288, "O": 397, "H": 1058}, "debye_temperature_of_the_mean_frequency_K": 873, "widest_gap_cm-1": 583, "branch_groups": [{"branches": 14, "range_cm-1": [0, 841], "kinetic_energy_percent": {"O": 43, "Sr": 21, "V": 21, "H": 14}}, {"branches": 1, "range_cm-1": [1424, 1810], "kinetic_energy_percent": {"H": 99}}], "zero_point_energy_meV_per_atom": 84.6, "vibrational_free_energy_meV_per_atom": {"50 K": 85, "100 K": 83, "200 K": 75, "298 K": 60, "600 K": -20, "1000 K": -179}, "vibrational_entropy_J_per_K_mol_atoms": {"50 K": 0.9, "100 K": 4.2, "200 K": 11.7, "298 K": 18.1, "600 K": 32.0, "1000 K": 43.7}, "isochoric_heat_capacity_J_per_K_mol_atoms": {"50 K": 2.5, "100 K": 7.6, "200 K": 14.1, "298 K": 17.6, "600 K": 21.9, "1000 K": 23.6}, "isochoric_specific_heat_at_298_K_J_per_g_K": 0.512, "mean_on_site_force_constant_N_per_m": {"Sr": 105, "V": 292, "O": 177, "H": 77}, "rms_displacement_along_one_axis_at_298_K_Å": {"Sr": 0.076, "V": 0.057, "O": 0.078, "H": 0.148}, "rms_displacement_along_one_axis_at_0_K_Å": {"Sr": 0.039, "V": 0.037, "O": 0.057, "H": 0.137}, "rms_displacement_by_axis_at_298_K_Å": {"Sr": {"c": 0.075, "perpendicular to c": 0.077}, "V": {"c": 0.062, "perpendicular to c": 0.055}, "O": {"c": 0.093, "perpendicular to c": 0.07}, "H": {"c": 0.108, "perpendicular to c": 0.164}}}, "structure": {"cell": {"a": 3.929, "c": 3.661}, "sites": [["Sr", "1a", 0, 0, 0], ["V", "1d", 0.5, 0.5, 0.5], ["O", "2e", 0, 0.5, 0.5], ["H", "1c", 0.5, 0.5, 0]], "relaxed_in": "r²SCAN", "starting_structure": "a calculated one from the Open Quantum Materials Database"}, "ground_state": {"method": "r²SCAN", "program": "dft", "energy_above_hull_meV_per_atom": 0, "magnetic_order": "antiferromagnetic"}, "notes_on_the_results": {"notes": ["The zone's boundary is listed only where a wave doubles the cell. The softest mode there has 99% of its kinetic energy on Sr, and moves the atoms mostly along c. Sr moves furthest.", "The forces are those of its calculated antiferromagnetic order at 0 K.", "The remaining notes are on the crystal's structure and ground state.", "Without a U, the gap in r²SCAN of a compound with moments on an open d shell can be several times too narrow."]}, "run_times": {"this_property": ["r²SCAN single point (10 atoms, 8×8×8 k-mesh, spin-polarised): 20 s on 4 vCPUs (Intel Xeon).", "r²SCAN single point, 25 runs (spin-polarised): from 11 s (10 atoms, 8×8×8 k-mesh) to 93 s (20 atoms, 256 k-points) on 16 vCPUs, summing to 17 min.", "PBEsol+U single point, 6 runs (10 atoms, spin-polarised): from 5 s (75 k-points, light settings) to 13 s (8×8×8 k-mesh) on 4 vCPUs, summing to 48 s.", "PBEsol+U search for the lowest filling of the orbitals, 2 runs (10 atoms, 3×3×3 k-mesh, spin-polarised, light settings): 3 to 12 s each on 4 vCPUs (Intel Xeon).", "PBEsol+U relaxation (10 atoms, 192 k-points, spin-polarised, 5 steps): 15 s on 4 vCPUs (Intel Xeon).", "PBEsol+U single point with band energies, 3 runs (10 atoms, 7×7×7 k-mesh, spin-polarised): from 10 s (bands at 17 k-points) to 22 s (bands at 107 k-points) on 4 vCPUs (Intel Xeon), summing to 44 s.", "PBEsol+U DFPT permittivity and Born charges with their ground state (10 atoms, 192 k-points, further k-points of its own for the field's response, spin-polarised): 28 s on 16 vCPUs (Intel Xeon).", "phonopy, phonon spectrum and thermal properties from given force constants (5 atoms): 3 s on 4 vCPUs (Intel Xeon).", "phonopy, phonon density of states from given force constants (5 atoms): 2 s on 4 vCPUs (Intel Xeon).", "phonopy, phonon dispersion from given force constants (5 atoms): 1 s on 4 vCPUs (Intel Xeon).", "Together these used 4.8 vCPU-hours."]}}